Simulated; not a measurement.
{"formula": "Am6ZrO12", "space_group": "R-3", "property": "orbital make-up of the electronic states", "method": {"name": "r²SCAN, with Löwdin's projections of the states", "program": "our DFT code", "known_error": "In our tests on 61 crystals, our DFT code and VASP agreed within 0.05 eV on a centre and 1 point on a share nine times in ten, but another choice of orbitals often changes a share by 10 to 60% of itself, and typically moves a centre by 0.1 eV, or by 0.3 for an early metal's d and 0.7 for a metal's p."}, "notes": ["Our DFT code projects the states on free atoms' orbitals, made orthogonal by Löwdin's method, and our own script averages over energy, so counts and shares are approximate.", "A shell's centre is the mean energy of the middle 80% of its filled states, over all its element's atoms, and its marks are the means around their 10% and 90% points. Its count includes its share of the bonds, so a formally empty shell has one too.", "What a shell has below the lowest energy that is counted, as in the 2s bands of N, O and F, is left out, so its count can be short.", "Energies are from the Fermi level, and states are counted down to −12 eV. A shell may have gaps between its marks, so its centre is a mean and needn't be a level. Weight in a distant band can pull a mark far out, and the centre too.", "In reality the 5f states of Am are much changed by spin–orbit coupling and by correlation, which are left out, so their figures are only a rough guide.", "Densities of states are of both spins, and are converged to about 5%, except beside narrow peaks and in dips. Those at the Fermi level are averaged over about 0.1 eV, so beside a steep edge they take in its tail.", "The rest of the states lies in shells that aren't named, such as most elements' outer s, or in no orbital, as between the atoms. Most metals' empty p shells aren't projected on, so their neighbours' counts and shares take in part of that weight.", "The d shell of Am is wide enough to take in part of the neighbours' states, so its weight in the filled states and at the Fermi level can be too high.", "The remaining notes are on the crystal's structure and ground state.", "Nearly all the compounds of Am from which the hull is built are copies of like elements' compounds, so a missing competing phase is likelier than usual.", "A partly filled 5f shell has several states in r²SCAN, and a calculation can end in one that is up to 0.1 eV per atom above the lowest, with another gap and another ranking of the magnetic orders. In our tests against measurement, r²SCAN bound trivalent americium too weakly, by about 0.8 eV for each Am atom, and tetravalent by 0.4. So it can make americium divalent where it really isn't.", "r²SCAN can give a metal moments that are too large, or that the real one lacks, and can choose the wrong order."], "caution": "The crystal's structure or ground state is in some doubt; see the notes after the results.", "structure": {"cell": {"a": 10.035, "c": 9.548}, "sites": [["Am", "18f", 0.0489, 0.2572, 0.6555], ["Zr", "3a", 0, 0, 0], ["O", "18f", 0.0336, 0.2246, 0.401], ["O", "18f", 0.0403, 0.2007, 0.8917]], "relaxed_in": "r²SCAN", "starting_structure": "a guess, made by putting other elements into another crystal's structure, with its cell estimated from like compounds, by learned potentials and a fit to DFT's volumes"}, "values": {"filled_shells": {"Am 6d": {"electrons_per_atom": 1.2, "centre_eV": -4.51, "lower_mark_eV": -5.5, "upper_mark_eV": -2.8}, "Am 5f": {"electrons_per_atom": 6.1, "centre_eV": -1.14, "lower_mark_eV": -3.2, "upper_mark_eV": -0.4}, "Zr 4d": {"electrons_per_atom": 1.7, "centre_eV": -4.73, "lower_mark_eV": -5.5, "upper_mark_eV": -3.2}, "O 2p": {"electrons_per_atom": 4.7, "centre_eV": -3.92, "lower_mark_eV": -5.2, "upper_mark_eV": -2.6}}, "states_at_the_fermi_level_per_eV_per_atom": 0.55, "mean_states_per_eV_per_atom_in_ranges_from_the_fermi_level": {"−1.5 to 0 eV": 1.15, "−0.3 to 0 eV": 0.57, "0 to 0.3 eV": 0.34, "0 to 1.5 eV": 0.28}, "shares_at_the_fermi_level_percent": {"Am 5f": 79, "O 2p": 17, "Am 6d": 2, "the rest": 2}, "states_at_the_fermi_level_per_eV_per_atom_of_its_element": {"Am 6d": 0.039, "Am 5f": 1.37, "Zr 4d": 0.033, "O 2p": 0.14}}, "ground_state": {"method": "r²SCAN", "program": "our DFT code", "energy_above_hull_meV_per_atom": 0, "magnetic_order": "ferromagnetic"}, "notes_on_the_results": {"notes": ["Within 1.5 eV of the Fermi level the density of states, per eV and atom and averaged over about 0.1 eV, is highest (2.36) at −0.85 eV. It stays above half of that from −1.08 to −0.63 eV. Within 1.5 eV of the Fermi level it is lowest (0.000) at the upper end of that range.", "The remaining notes are on the crystal's structure and ground state.", "The ground state's moments on americium are the spins alone, without the orbital moments that spin–orbit coupling brings. The real moments on americium, and their order, may be quite different, or they may vanish.", "r²SCAN puts the filled 5f levels of americium too high and the empty ones too low, which can close a gap, and then makes its magnetic order unreliable. Such salts are usually insulators, so the real crystal may well have a gap."]}, "run_times": {"this_property": ["Our DFT code, r²SCAN single point with density of states (19 atoms, 6×6×6 k-mesh, 10×10×10 k-mesh for the density of states, spin-polarised): 2.7 min on 16 vCPUs (Intel Xeon)."]}}